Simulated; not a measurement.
{"formula": "Mg3ZnO4", "space_group": "Cm", "property": "point defect", "of": {"defect": "Zn on Mg's site", "site": ["Mg", "2a", 0.498, 0, 0.5028]}, "method": {"name": "r²SCAN supercell at one k-point, searched from several starting structures in PBEsol, corrected for its size, and set against HSE06's band edges", "program": "VASP 6.6.1, with our DFT code for the band edges and the permittivity, and pydefect 0.10.1 for the correction", "known_error": "This sort of defect wasn't checked systematically, but donors' levels deeper than 0.1 eV were 0.4 eV from measured ones on average, and anion vacancies' 0.6 eV; formation energies were 0.5 eV off for Schottky and Frenkel pairs, nearly all in halides, and a like calculation of neutral oxygen vacancies was 0.8 eV off."}, "notes": ["An electron that might trap itself beside it wasn't sought. Only the nearest neighbours are listed, so longer bonds may be left out. HSE06 often makes so wide a gap too narrow, by a few tenths of an eV or, in the widest, by over 2 eV, so levels may lie further from one edge or both than is given, and one just inside the true gap may be missed. The edges' error also passes into the formation energies of charged states, and of those with a shallow or localised carrier.", "The remaining notes are on the crystal's structure and ground state.", "The gap in r²SCAN is typically 20 to 30% too narrow, by our tests."], "caution": "Some of these results are doubtful; see the notes after them.", "values": {"host_band_gap_eV": 4.32, "stable_charges": [0], "transition_levels": [], "formation_energy_with_fermi_level_at_valence_band_top_eV": {"0": -0.15}, "formation_energy_with_fermi_level_in_mid_gap_eV": -0.15, "growth_for_these_energies": {"favours_the_defect": "most", "chemical_potentials_from_elements_at_0_K_eV": {"Zn": 0.0, "Mg": -2.67}, "in_equilibrium_with": ["the phases into which the crystal would decompose, in its place", "solid ZnO from the Materials Project"]}}, "structure": {"cell": {"a": 11.656, "b": 3.274, "c": 5.655, "beta": 119}, "sites": [["Mg", "2a", 0, 0, 0], ["Mg", "2a", 0.2488, 0, 0.915], ["Mg", "2a", 0.498, 0, 0.5028], ["Zn", "2a", 0.7461, 0, 0.4172], ["O", "2a", 0.0554, 0, 0.723], ["O", "2a", 0.3032, 0, 0.3046], ["O", "2a", 0.5503, 0, 0.2197], ["O", "2a", 0.8053, 0, 0.8086]], "relaxed_in": "r²SCAN", "starting_structure": "an ordered model of a disordered alloy, made by putting other elements into a structure from the Materials Project or the Crystallography Open Database and relaxing it with the learned potential PET-OMat"}, "ground_state": {"method": "r²SCAN", "program": "our DFT code", "energy_above_hull_meV_per_atom": 82, "magnetic_order": "none"}, "notes_on_the_results": {"notes": ["Its formation energy is below zero at every Fermi level, so either the crystal takes up this defect in bulk, or a competing phase that would limit it isn't listed.", "Charges from +2 to −2 were calculated, in a supercell of 72 atoms whose images lie 9.8 Å apart. There, at one mean-value k-point, away from Γ, VASP relaxed 17 defect structures with PBEsol, and then, with r²SCAN, the best at each charge that the defect held. A relaxation stops, often at its first step in the second functional, once it is predicted to gain under 4 meV more in the first or 8 meV in the second, and that gain is counted. One that runs out of steps may have up to 50 meV left. The size correction (after Kumagai and Oba) uses a static permittivity of 5.9 to 7.2 by axis. Of three sites it is on the one that is lowest at a charge of 0, by 0.00 and 0.01 eV in PBEsol. Its other charges were started only there, and on another site its levels may differ.", "Aligned by the mean electrostatic potential, HSE06's valence-band top lies 0.88 eV below r²SCAN's, and its conduction-band bottom 0.25 eV above r²SCAN's, whose gap is 3.20 eV with the supercell's settings. Unless it is said below, a deep level stays put while those edges move, so its depth changes by that edge's shift.", "At a charge of 0, it has 4 O at 1.98 Å, where Mg had 4 O at 1.97 Å. At a charge of +1 the defect has the localised hole. 28% of its orbital is on one O, with 16% on one Zn and 15% on another O nearby. The first O's bond to Mg, of 1.97 Å, lengthens by 0.05 Å, and its 3 bonds to Zn, of 1.99 Å, change by between −0.02 and +0.05 Å.", "These energies put the crystal 82 meV per atom above its competing phases of other formulas, so it is taken as level with them, which narrows the chemical potentials' range or fixes them.", "The following capture's numbers are only for information, and aren't settled, since the energy of one of its two charges isn't. At a charge of +1 the defect can capture an electron from the conduction-band bottom, which frees 3.92 eV. The atoms then move, by 0.9 amu^½ Å in mass-weighted distance, and give 0.53 eV to phonons, so the emission peaks at 3.39 eV. Of that relaxation, 0.32 eV is the correction for the cell's size, mostly for the ions' polarisation beyond it. The motion and its forces are only those within the cell. By the forces that set off that motion, the phonons' mean energy is 68 meV, and so the Huang–Rhys factor is 7.8. That makes the band 0.45 eV wide at half its height in the cold, and 0.48 eV at 300 K. The two states' parabolas cross 5.4 eV up, which is the classical barrier to capture without light. Any error in HSE06's gap passes into these energies.", "A hole traps itself beside it by 0.40 eV, and in the perfect crystal by 0.32 eV, so the defect hardly binds it, and the energy and levels at a charge of +1 aren't counted.", "These numbers aren't settled, and are only for information. With the Fermi level at the valence-band top, the formation energy came out at 1.81 eV at a charge of +2 and −0.56 eV at +1. A localised carrier's energy is from an orbital of the distorted cell without it, and moves with its band edge from r²SCAN to HSE06. Counted from the valence-band top, the runs put the level (+1/0) at 0.40 eV.", "O₂ is taken as no richer than at 1000 K and 1 bar, and all else is at 0 K. No growth is in equilibrium with so unstable a crystal. Its own atoms' chemical potentials are on average 0.08 eV higher than those that are used, and one element's may be several times that, which would shift the formation energies, but not the levels.", "The remaining notes are on the crystal's structure and ground state.", "Another structure of this formula, one from the Materials Project in space group Pm-3m, lies 60 meV per atom below the crystal."]}, "run_times": {"this_property": ["Our DFT code, r²SCAN single point (8 atoms, 96 k-points): 5 s on 4 vCPUs (AMD EPYC).", "Our DFT code, HSE06 single point (8 atoms, 48 k-points): 14 s on 16 vCPUs (AMD EPYC).", "Our DFT code, r²SCAN single point with band energies (8 atoms, 225 k-points, bands at 4 k-points): 7 s on 4 vCPUs (AMD EPYC).", "Our DFT code, r²SCAN DFPT Γ-point phonons, permittivity and Born charges with their ground state (8 atoms, 96 k-points, further k-points of its own for the field's response): 18 s on 16 vCPUs (Intel Xeon).", "pydefect, finite-size charge corrections, 18 runs: 2 to 3 s each on 4 vCPUs, summing to 44 s.", "Its runs, timed or not, include those on the perfect crystal, and any on an element, but not those behind its hull of competing phases."]}}